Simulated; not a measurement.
{"formula": "Ge2TeS", "space_group": "P2_1/m", "property": "lattice thermal conductivity", "of": {"temperature_K": 600}, "method": {"name": "the phonons' Boltzmann equation with three-phonon, four-phonon and isotope scattering, and wave-like tunnelling between branches, on forces from r²SCAN", "program": "The DFT code, phono3py 4.13 and FourPhonon 1.3, with our own scripts for the force constants", "known_error": "In our tests near 300 K, some in PBEsol, crystals that were too anharmonic for this method or had imaginary modes came out at 0.3 to 4 times the measured value."}, "notes": ["The crystal is taken as perfectly ordered, and any mixing of its elements on one kind of site, as in a solid solution, would usually lower the conductivity, and greatly if their masses differ widely.", "An element's sites are numbered in the order in which the structure lists them.", "Wavevectors q are in the reciprocal axes of the conventional cell.", "The values leave out spin–orbit coupling."], "caution": "Some of these results are doubtful; see the notes after them.", "values": {"conductivity_W_per_m_K": null}, "structure": {"cell": {"a": 5.981, "b": 4.016, "c": 8.498, "beta": 98.33}, "sites": [["Ge", "2e", 0.226, 0.25, 0.4589], ["Ge", "2e", 0.2253, 0.25, 0.9159], ["Te", "2e", 0.7213, 0.25, 0.8564], ["S", "2e", 0.8316, 0.25, 0.3676]], "relaxed_in": "r²SCAN", "starting_structure": "a calculated one from the Alexandria database"}, "ground_state": {"method": "r²SCAN", "program": "dft", "energy_above_hull_meV_per_atom": 106, "magnetic_order": "none"}, "notes_on_the_results": {"notes": ["The conductivity isn't settled, since in displacements as large as thermal motion's at 600 K the cubic forces are 31.1% of the harmonic ones, and we trust force constants of the lattice at rest only up to 30%. The fitted force constants give no imaginary phonon.", "Its phonons' widths are on average 14.8% of their frequencies, where we trust this perturbation theory only up to 8%. The solution itself came to 0.64 W/(m K), as a mean over directions. That and the figures below may be far off, and count as no values. In our tests, crystals that were too anharmonic mostly came out at 0.4 to 0.9 times their measured conductivities, but CuI at 4 times. The force constants were fitted to the forces in 178 randomly displaced supercells, with Born charges found by perturbation theory with r²SCAN.", "By direction, the solution came to 0.67 W/(m K) along a, 0.92 along b and 0.33 along c, and its principal values are 0.32, 0.67 and 0.92. The lowest lies 1° from the normal to a and b.", "The heat capacity is 1.62 MJ/(m³ K). In displacements as large as classical thermal motion's, the cubic forces are 31% of the harmonic ones. The strongest bonds set that figure, which says little of a loosely held atom. Over all the modes, most of which carry little heat, the phonons' widths are on average 14.8% of their frequencies. Four-phonon collisions make 27% of the scattering of those that carry the heat.", "Half of the heat is carried by phonons below 46 cm⁻¹, and nine tenths below 105, in a spectrum that reaches 311 and whose widest gap runs from 254 to 287. Half is carried by free paths of over 1.8 nm, in modes that hold 4.6% of the heat capacity. Half is carried by phonons that are faster than 1.5 km/s, and half by those that live longer than 1.3 ps. These medians follow whichever modes still carry the heat, so more scattering can raise them. Those figures are of the mean over directions. In the worst one, half of the heat is carried by modes that hold 0.73% of the heat capacity, and the carriers' velocities have a median component that way of 0.93 km/s, and their lifetimes a median of 1.5 ps. In the best, those are 2.7%, 1.3 km/s and 1.3 ps.", "By frequency, in steps of 20 cm⁻¹ from zero, the shares of the heat are 16, 27, 23, 14, 9, 3, 1 and 2%, with 5% above 160. By branch, counted from the lowest at each wavevector, the first 6 carry 18, 22, 17, 6, 5 and 3%, and the other 18 together 29%.", "These are the 8 modes with the largest shares of the heat on this mesh of 1,309 wavevectors, each with its number of equivalent wavevectors, its frequency, speed and lifetime, and their joint share: branch 3 at q = (0, 1/17, 0), ×2, 19 cm⁻¹, 3.8 km/s, 13 ps, 2.6%; branch 3 at q = (0, 1/17, 1/7), ×4, 27 cm⁻¹, 3.6 km/s, 4.1 ps, 1.4%; branch 2 at q = (1/11, 0, 0), ×2, 7 cm⁻¹, 1.4 km/s, 44 ps, 1.2%; branch 3 at q = (1/11, 1/17, 0), ×4, 21 cm⁻¹, 2.8 km/s, 4.8 ps, 0.9%; branch 3 at q = (0, 0, 1/7), ×2, 13 cm⁻¹, 2.4 km/s, 8.2 ps, 0.8%; branch 2 at q = (2/11, 1/17, 0), ×4, 23 cm⁻¹, 2.8 km/s, 4.7 ps, 0.8%; branch 3 at q = (1/11, 1/17, −1/7), ×4, 27 cm⁻¹, 3.3 km/s, 2.8 ps, 0.8%; branch 2 at q = (0, 1/17, 0), ×2, 11 cm⁻¹, 2.3 km/s, 9.6 ps, 0.7%. The modes nearest Γ also stand for the longer waves that the mesh misses, so their shares, and those of the lowest frequencies, depend on the mesh. The four-phonon rates are sampled at random, so the lifetime and share of a mode that is scattered mostly that way can be far off.", "It would be 32% higher without four-phonon scattering, the same with one isotope of each element, and 3% lower by relaxation times, which treat every collision as resisting the flow. Tunnelling between modes gives 37% of it, or 0.24 W/(m K), which is left out of the shares of the heat above. Our own correction for the longest sound waves, which phono3py's mesh samples poorly, gives 4% of the conductivity. In grains of 100 nm, whose walls scatter every phonon, it is 0.62 W/(m K), or 97% as much. Of the heat in those grains, tunnelling aside, half is carried below 48 cm⁻¹ and nine tenths below 107, and the lowest three branches carry 55%. With the bulk crystal's tunnelling, the conductivity within such a grain is 0.65 W/(m K) along a, 0.89 along b and 0.32 along c. Tunnelling isn't calculated again for the mean values without four-phonon scattering, with one isotope of each element and in grains, but is held at 0.24 W/(m K).", "By the fitted force constants, the lowest optical mode at Γ is 36 cm⁻¹, moving the atoms mostly along a, with 89% of its kinetic energy on Ge (72% on Ge2 and 17% on Ge1); and the lowest mode of the waves that double the cell, at q = (0, 0, 1/2), is 18 cm⁻¹, moving the atoms mostly along a, with 58% of its kinetic energy on Ge (52% on Ge2) and 41% on Te. Under 40 cm⁻¹ the fit can be off by tens of cm⁻¹, and can hide a weak instability.", "At 600 K its phonons are strongly damped. Heat then also shifts their frequencies, which is left out, and can change the value by a third or more.", "In its harmonic spectrum, by frozen waves, a mode at Γ or on the zone's boundary is too soft, beside the calculation's noise, to be sure of its frequency or that it's real.", "The remaining notes are on the crystal's structure and ground state.", "Without spin–orbit coupling, a narrow gap in r²SCAN of a compound of Sb, Te, Hg or Tl can be too wide as well as too narrow."]}, "run_times": {"this_property": ["Drawing of randomly displaced supercells: 1 s on 4 vCPUs (Intel Xeon).", "r²SCAN single point, 4 runs: from 21 s (24 atoms, 12 k-points) to 27 s (40 atoms, 6 k-points) on 4 vCPUs (AMD EPYC), summing to 98 s.", "r²SCAN single point, 178 runs: from 11 s (32 atoms, 18 k-points) to 44 s (40 atoms, 24 k-points) on 16 vCPUs (AMD EPYC), summing to 59 min.", "r²SCAN DFPT permittivity and Born charges with their ground state (8 atoms, 120 k-points, 500-point k-mesh for the density and further k-points of its own for the field's response): 9.9 min on 4 vCPUs (AMD EPYC).", "phono3py and FourPhonon, phonon Boltzmann transport with three-phonon scattering and randomly sampled four-phonon processes, after a fit of force constants to given forces (8 atoms, 1,309 three-phonon q-points): 4.9 min on 16 vCPUs (Intel Xeon).", "Together these used 18 vCPU-hours."]}}